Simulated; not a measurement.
{"formula": "LiSr2Fe2N3", "space_group": "C2/c", "property": "surface energy and band edges", "of": {"face": "(1 1 1)", "termination": "LiSr, with SrN at 0.91 Å beneath it as cut"}, "method": {"name": "r²SCAN on a slab, with HSE06 for the band edges that are marked so", "program": "dft"}, "notes": ["The cut breaks 10.3 Sr–N (2.71 to 2.76 Å) and 3.4 Li–N (1.98 Å) bonds per nm², for the two new faces together.", "The slab is bare and stoichiometric. A learned potential (PET-OMat) chose its cut and starting positions, from which r²SCAN relaxed it, with its middle held.", "The remaining notes are on the crystal's structure and ground state.", "r²SCAN can choose the wrong magnetic order, or give one to a crystal that really has none."], "caution": "Some of these results are doubtful; see the notes after them.", "structure": {"cell": {"a": 6.56, "b": 11.387, "c": 6.558, "beta": 93.45}, "sites": [["Li", "4e", 0, 0.1855, 0.25], ["Sr", "8f", 0.2452, 0.0664, 0.901], ["Fe", "8f", 0.1305, 0.2956, 0.6076], ["N", "4e", 0, 0.5878, 0.25], ["N", "8f", 0.1375, 0.1389, 0.5152]], "relaxed_in": "r²SCAN", "starting_structure": "a calculated one from the Materials Project", "slab": {"atoms": 80, "thickness_A": 20.9, "surface_cell": {"a": 6.57, "b": 9.42, "gamma": 70.8}}}, "values": {"surface_energy_J_per_m2": null, "ionisation_energy_eV": null, "electron_affinity_eV": null}, "ground_state": {"method": "r²SCAN", "program": "dft", "energy_above_hull_meV_per_atom": 0, "magnetic_order": "antiferromagnetic"}, "notes_on_the_results": {"notes": ["Those differ slightly, which adds to the error of any difference between the runs, and can by itself fail a check.", "The slab, or the cell that it's set against, may not have kept the crystal's state of spins and orbitals, since the slab has under a quarter of that cell's gap. So its figures are unreliable, and none is given as a value.", "The remaining notes are on the crystal's structure and ground state.", "Without a U, the gap in r²SCAN of a compound with moments on an open d shell can be several times too narrow."], "on_the_method": {"known_error": "None applies, since it gives no value."}}, "run_times": {"this_property": ["The learned potential PET-OMat, first guess at the structure, which DFT may not use (16 atoms): 8 s on 4 vCPUs (Intel Xeon).", "The learned potential PET-OMat, screening and relaxations of candidate slabs, 4 runs: from 70 s (at most 96 atoms, 1 face) to 3.8 min (at most 96 atoms, 14 faces) on 16 vCPUs, summing to 8.9 min.", "r²SCAN relaxation in a fixed cell, 9 runs (spin-polarised, cell with vacuum): from 62 s (48 atoms, 16 k-points, 5 steps) to 5.8 min (80 atoms, 24 k-points, 4 steps) on 16 vCPUs (AMD EPYC), summing to 18 min.", "r²SCAN single point, 10 runs (spin-polarised): from 16 s (32 atoms, 9 k-points, cell with vacuum) to 10 min (80 atoms, 54 k-points, cell with vacuum) on 16 vCPUs, summing to 23 min.", "r²SCAN single point (16 atoms, 864 k-points, spin-polarised): 7 s on one H100 GPU.", "r²SCAN single point (16 atoms, 150 k-points, spin-polarised): 93 s on 4 vCPUs (Intel Xeon).", "HSE06 single point with band energies (16 atoms, 32 k-points, bands at 4 k-points, spin-polarised): 54 s on 16 vCPUs (AMD EPYC).", "r²SCAN single point with band energies (16 atoms, 32 k-points, bands at 1 k-point, spin-polarised): 29 s on 4 vCPUs (Intel Xeon).", "r²SCAN single point with band energies, 3 runs (spin-polarised): from 14 s (16 atoms, 90 k-points, bands at 1 k-point) to 2.3 min (48 atoms, 25 k-points, bands at 20 k-points, cell with vacuum) on 16 vCPUs (AMD EPYC), summing to 4.7 min.", "HSE06 single point, 4 runs (spin-polarised, cell with vacuum): from 95 s (32 atoms, 9 k-points) to 9.5 min (48 atoms, 12 k-points) on 16 vCPUs (AMD EPYC), summing to 15 min.", "r²SCAN single point, 3 runs (spin-polarised, cell with vacuum): from 40 s (32 atoms, 9 k-points) to 5.3 min (48 atoms, 25 k-points) on 16 vCPUs (AMD EPYC), summing to 8.5 min.", "r²SCAN single point with band energies (48 atoms, 25 k-points, bands at 20 k-points, spin-polarised, cell with vacuum): 7.5 min on 16 vCPUs (AMD EPYC).", "Together these used 23 vCPU-hours and 7 s of an H100.", "These runs were for 4 cuts of its faces together."]}}